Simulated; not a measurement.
{"material": "Mo₃S₄ on β-Ga₂O₃(001)", "family": "contacts to zinc oxide and gallium oxide", "design": {"semiconductor": "beta-Ga2O3", "face": "(001)", "contact": "Mo3S4"}, "name": "Mo₃S₄ on β-Ga₂O₃(001)", "semiconductor": "beta-Ga2O3", "semiconductor_face": "(001)", "contact": "Mo3S4", "contact_structure": "relaxed from COD 1539033", "contact_space_group": "R-3", "spin": "none, so any magnetic order is left out", "terminating_element": null, "segregated_element": null, "method": "Periodic cells of alternating semiconductor and contact, each with two interfaces and its own orientation of the contact, which takes the strain. The learned potential PET-MAD chose each cell's endings and arrangement. The DFT code then relaxed all but the semiconductor's middle in r²SCAN (PAW, 480 eV). A barrier joins r²SCAN's Fermi level to the bulk's HSE06 band edges through the electrostatic potential in that middle. It and the interface energy are means of the cell's two interfaces. The interface energy is against the bulk semiconductor and the strained contact, whose strain energy is the learned potential's, at the chemical potentials given, which are in the middle of any range that is left free, and against the pure element for any added atoms. That with no reservoir has each cell at the potentials that favour it least, of those that the two crystals allow. A relaxation has settled once its forces are under 0.12 eV/Å and the next step promises under 0.03 eV, or once they are under 0.35 eV/Å and two steps have gained under 0.03 eV.", "check_against_measurements": {"summary": "This method failed its comparison with measurements on such contacts. Against published electron barriers of 28 contacts on ZnO and β-Ga₂O₃, it was 0.57 eV off (root mean square), and 0.28 eV too low on average. The difference between two contacts was 0.75 eV off, which is worse than the 0.25 eV of predicting none, as it makes barriers vary with the metal far more than measured ones do. Compounds and interface energies are unchecked. That comparison came before the search was made to favour stoichiometric faces, and a rerun of most of its cases was still worse than predicting none. The calculated gaps of ZnO and β-Ga₂O₃ are only 2.50 and 4.19 eV, against a measured 3.35 (as quoted in Allen's thesis, University of Canterbury, 2008) and 4.88 (as quoted by Mock et al., Physical Review B 96, 245205, 2017), so hole barriers are probably too low. So these values are this method's, and aren't known to be a real contact's.", "properties": {}}, "notes": ["with one cell, the barrier is that of the arrangement found, and another search could give a different one", "every interface is clean and at 0 K; the search lets the outer 3 to 4 Å of each crystal mix, which for a reactive metal can take up most or all of the contact, as that may be only 11 Å thick", "the search is short and can miss the lowest arrangement, and the barriers have no image lowering or band bending", "the k-mesh is shifted to leave out the zone's centre, so states at a band's very edge aren't sampled; a negative barrier means that the Fermi level lies in the band, and its size is rough", "in choosing the cells, any more or less O than a stoichiometric face has was priced at whichever end of the semiconductor's range of chemical potentials favours it least"], "caution": "Some of these results are doubtful; see the notes after them.", "electron_barrier_eV": 0.3, "hole_barrier_eV": 3.89, "hse06_band_gap_eV": 4.19, "interface_energy_J_per_m2": 1.03, "interface_energy_with_no_reservoir_J_per_m2": 1.43, "values_are": "means over the cells", "cells_without_a_result": 0, "barrier_standard_error_eV": 0.27, "barrier_standard_error_is": "from the 0.27 eV by which such a contact's cells usually scatter", "chemical_potentials_against_the_elements_eV": {"Ga": -2.61, "O": -1.74, "Mo": -0.92, "S": -0.69}, "cells": [{"contact_face": "(10-11)", "contact_strains_percent": [-4.5, -6.8], "area_angstrom2": 74.5, "formula": "Ga64Mo20O96S32", "electron_barrier_eV": 0.3, "hole_barrier_eV": 3.89, "interface_energy_J_per_m2": 1.03, "k_mesh": [4, 2, 1], "largest_force_eV_per_angstrom": 0.118, "relaxation_settled": true, "thickest_mixed_layer_angstrom": 0.0, "contact_atoms": 52, "contact_atoms_over_3.6_angstrom_from_the_semiconductors": 28, "structure_from_the_learned_potential": {"lattice_angstrom": [[-6.077, 0.0, 0.0], [0.0, -12.256, 0.0], [-0.186, 3.763, 35.188]], "species": ["S", "S", "S", "S", "Mo", "Mo", "Mo", "S", "Mo", "S", "S", "S", "O", "O", "O", "O", "Ga", "Ga", "Ga", "Ga", "O", "O", "O", "O", "Ga", "Ga", "Ga", "Ga", "O", "O", "O", "O", "O", "O", "O", "O", "Ga", "Ga", "Ga", "Ga", "O", "O", "O", "O", "Ga", "Ga", "Ga", "Ga", "O", "O", "O", "O", "O", "O", "O", "O", "Ga", "Ga", "Ga", "Ga", "O", "O", "O", "O", "Ga", "Ga", "Ga", "Ga", "O", "O", "O", "O", "O", "O", "O", "O", "Ga", "Ga", "Ga", "Ga", "O", "O", "O", "O", "Ga", "Ga", "Ga", "Ga", "O", "O", "O", "O", "O", "O", "O", "O", "Ga", "Ga", "Ga", "Ga", "O", "O", "O", "O", "Ga", "Ga", "Ga", "Ga", "O", "O", "O", "O", "O", "O", "O", "O", "Ga", "Ga", "Ga", "Ga", "O", "O", "O", "O", "Ga", "Ga", "Ga", "Ga", "O", "O", "O", "O", "O", "O", "O", "O", "Ga", "Ga", "Ga", "Ga", "O", "O", "O", "O", "Ga", "Ga", "Ga", "Ga", "O", "O", "O", "O", "O", "O", "O", "O", "Ga", "Ga", "Ga", "Ga", "O", "O", "O", "O", "Ga", "Ga", "Ga", "Ga", "O", "O", "O", "O", "S", "S", "S", "S", "Mo", "Mo", "Mo", "Mo", "S", "S", "S", "S", "S", "S", "Mo", "Mo", "S", "S", "S", "S", "S", "S", "Mo", "Mo", "Mo", "Mo", "Mo", "Mo", "Mo", "Mo", "S", "S", "S", "S", "S", "S", "Mo", "Mo", "S", "S"], "cartesian_positions_angstrom": [[-3.031, -11.219, -13.549], [-1.57, -4.928, -13.331], [-4.536, -4.716, -13.363], [-6.013, -10.704, -13.108], [-5.879, -6.405, -12.619], [-4.738, -0.252, -12.471], [-3.236, -6.372, -12.485], [-1.552, -8.138, -12.432], [-1.256, -0.253, -12.586], [-3.006, -1.991, -12.43], [-6.036, -2.208, -12.286], [-4.53, -8.318, -12.27], [-6.055, -6.006, -10.707], [-4.566, -12.127, -10.654], [-3.082, -5.976, -10.674], [-1.494, -12.153, -10.686], [-1.519, -8.864, -10.27], [-3.031, -2.728, -10.271], [-4.554, -8.927, -10.099], [-6.076, -2.79, -10.105], [-1.539, -3.781, -9.935], [-3.012, -9.917, -9.928], [-4.53, -3.762, -9.915], [-0.024, -9.897, -9.909], [-1.506, -5.664, -9.494], [-3.007, -11.797, -9.475], [-4.582, -5.639, -9.446], [-6.098, -11.773, -9.438], [-1.526, -7.561, -8.897], [-3.037, -1.439, -8.881], [-6.074, -1.438, -8.827], [-4.559, -7.564, -8.83], [-3.037, -5.508, -8.13], [-0.007, -5.496, -8.126], [-4.553, -11.626, -8.13], [-1.521, -11.635, -8.108], [-3.04, -7.411, -7.421], [-0.002, -7.421, -7.418], [-1.52, -1.295, -7.409], [-4.554, -1.292, -7.421], [-3.043, -9.324, -7.156], [0.003, -9.33, -7.154], [-1.518, -3.203, -7.154], [-4.56, -3.204, -7.152], [-3.038, -4.178, -6.798], [-1.523, -10.29, -6.788], [-0.001, -4.173, -6.779], [-4.556, -10.307, -6.785], [-4.561, -7.049, -6.279], [-3.04, -0.931, -6.285], [-1.518, -7.062, -6.289], [0.003, -0.927, -6.278], [-4.557, -10.784, -5.039], [-3.038, -4.651, -5.045], [-1.52, -10.778, -5.042], [-0.001, -4.659, -5.037], [-4.557, -7.505, -4.484], [-3.038, -1.377, -4.484], [-1.519, -7.505, -4.484], [0.0, -1.377, -4.484], [-4.557, -2.371, -4.196], [-3.038, -8.498, -4.196], [-1.519, -2.371, -4.196], [0.0, -8.498, -4.196], [-4.557, -4.28, -3.866], [-3.038, -10.408, -3.866], [-1.519, -4.28, -3.866], [0.0, -10.408, -3.866], [-4.557, -6.171, -3.178], [-3.038, -0.043, -3.178], [-1.519, -6.171, -3.178], [0.0, -0.043, -3.178], [-4.557, -10.242, -2.462], [-3.038, -4.115, -2.462], [-1.519, -10.242, -2.462], [0.0, -4.115, -2.462], [-4.557, -12.133, -1.775], [-3.038, -6.005, -1.775], [-1.519, -12.133, -1.775], [0.0, -6.005, -1.775], [-4.557, -1.787, -1.445], [-3.038, -7.915, -1.445], [-1.519, -1.787, -1.445], [0.0, -7.915, -1.445], [-4.557, -8.908, -1.156], [-3.038, -2.78, -1.156], [-1.519, -8.908, -1.156], [0.0, -2.78, -1.156], [-4.557, -5.652, -0.616], [-3.038, -11.78, -0.616], [-1.519, -5.652, -0.616], [0.0, -11.78, -0.616], [-4.557, -9.376, 0.616], [-3.038, -3.248, 0.616], [-1.519, -9.376, 0.616], [0.0, -3.248, 0.616], [-4.557, -6.119, 1.156], [-3.038, -12.247, 1.156], [-1.519, -6.119, 1.156], [0.0, -12.247, 1.156], [-4.557, -0.985, 1.445], [-3.038, -7.113, 1.445], [-1.519, -0.985, 1.445], [0.0, -7.113, 1.445], [-4.557, -2.894, 1.775], [-3.038, -9.022, 1.775], [-1.519, -2.894, 1.775], [0.0, -9.022, 1.775], [-4.557, -4.785, 2.462], [-3.038, -10.913, 2.462], [-1.519, -4.785, 2.462], [0.0, -10.913, 2.462], [-4.557, -8.857, 3.178], [-3.038, -2.729, 3.178], [-1.519, -8.857, 3.178], [0.0, -2.729, 3.178], [-4.557, -10.747, 3.866], [-3.038, -4.619, 3.866], [-1.519, -10.747, 3.866], [0.0, -4.619, 3.866], [-4.557, -0.401, 4.196], [-3.038, -6.529, 4.196], [-1.519, -0.401, 4.196], [0.0, -6.529, 4.196], [-4.557, -7.522, 4.484], [-3.038, -1.394, 4.484], [-1.519, -7.522, 4.484], [0.0, -1.394, 4.484], [-4.558, -4.244, 5.039], [-3.037, -10.368, 5.037], [-1.518, -4.249, 5.042], [-0.001, -10.376, 5.045], [-4.555, -7.978, 6.279], [-3.042, -1.845, 6.278], [-1.52, -7.965, 6.29], [0.001, -1.841, 6.284], [-4.557, -4.721, 6.786], [-3.036, -10.855, 6.78], [-1.514, -4.736, 6.789], [0.001, -10.849, 6.798], [-4.554, -11.824, 7.15], [-3.04, -5.697, 7.152], [-1.52, -11.824, 7.153], [0.006, -5.704, 7.155], [-4.562, -1.48, 7.421], [-1.519, -1.477, 7.408], [-3.038, -7.605, 7.418], [0.001, -7.616, 7.422], [-1.517, -3.391, 8.108], [-4.562, -3.402, 8.129], [-3.03, -9.53, 8.125], [-6.078, -9.519, 8.13], [-3.04, -1.332, 8.824], [-4.555, -7.463, 8.83], [-0.002, -1.331, 8.878], [-1.512, -7.466, 8.896], [-3.02, -3.253, 9.438], [-4.532, -9.388, 9.445], [-0.032, -3.23, 9.475], [-1.534, -9.364, 9.493], [-4.582, -11.266, 9.913], [-3.013, -5.13, 9.91], [-1.497, -11.247, 9.933], [-0.026, -5.11, 9.926], [-3.036, 0.018, 10.103], [-4.56, -6.101, 10.098], [-6.08, -0.044, 10.27], [-1.518, -6.163, 10.27], [-1.545, -2.871, 10.683], [-6.033, -9.05, 10.675], [-4.552, -2.898, 10.657], [-3.058, -9.021, 10.708], [-4.588, -6.708, 12.268], [-3.076, -0.563, 12.282], [-0.03, -0.782, 12.427], [-1.484, -6.892, 12.432], [-1.78, -2.52, 12.586], [-5.874, -8.657, 12.483], [-4.374, -2.52, 12.477], [-3.236, -8.624, 12.625], [-3.098, -4.325, 13.107], [-4.579, -10.312, 13.373], [-1.468, -10.096, 13.346], [-0.009, -3.798, 13.568], [-2.957, -1.921, 15.107], [-3.438, -7.884, 15.144], [-0.835, -2.957, 15.718], [-1.426, -9.144, 15.637], [0.259, -0.831, 15.81], [-0.108, -7.142, 15.646], [-2.215, -4.835, 15.984], [-2.666, -11.095, 16.124], [-5.225, -4.195, 16.853], [-5.647, -10.198, 16.667], [-1.837, -0.855, 17.018], [-2.155, -6.951, 16.964], [-3.152, -3.11, 17.31], [-3.572, -9.215, 17.252], [0.31, -2.02, 17.937], [-0.11, -8.132, 17.884], [-1.109, -4.288, 18.229], [-1.43, -10.386, 18.164], [-3.692, -1.043, 18.523], [-4.116, -7.049, 18.346], [-0.603, -0.142, 19.055], [-1.045, -6.405, 19.208], [-3.152, -4.092, 19.554], [-3.524, -10.408, 19.378], [-1.828, -2.095, 19.55], [-2.42, -8.287, 19.466], [0.174, -3.36, 20.048], [-0.311, -9.338, 20.083]]}, "structure_relaxed_in_r2scan": {"lattice_angstrom": [[-6.077, 0.0, 0.0], [0.0, -12.256, 0.0], [-0.088, 3.764, 35.098]], "species": ["S", "S", "S", "S", "Mo", "Mo", "Mo", "S", "Mo", "S", "S", "S", "O", "O", "O", "O", "Ga", "Ga", "Ga", "Ga", "O", "O", "O", "O", "Ga", "Ga", "Ga", "Ga", "O", "O", "O", "O", "O", "O", "O", "O", "Ga", "Ga", "Ga", "Ga", "O", "O", "O", "O", "Ga", "Ga", "Ga", "Ga", "O", "O", "O", "O", "O", "O", "O", "O", "Ga", "Ga", "Ga", "Ga", "O", "O", "O", "O", "Ga", "Ga", "Ga", "Ga", "O", "O", "O", "O", "O", "O", "O", "O", "Ga", "Ga", "Ga", "Ga", "O", "O", "O", "O", "Ga", "Ga", "Ga", "Ga", "O", "O", "O", "O", "O", "O", "O", "O", "Ga", "Ga", "Ga", "Ga", "O", "O", "O", "O", "Ga", "Ga", "Ga", "Ga", "O", "O", "O", "O", "O", "O", "O", "O", "Ga", "Ga", "Ga", "Ga", "O", "O", "O", "O", "Ga", "Ga", "Ga", "Ga", "O", "O", "O", "O", "O", "O", "O", "O", "Ga", "Ga", "Ga", "Ga", "O", "O", "O", "O", "Ga", "Ga", "Ga", "Ga", "O", "O", "O", "O", "O", "O", "O", "O", "Ga", "Ga", "Ga", "Ga", "O", "O", "O", "O", "Ga", "Ga", "Ga", "Ga", "O", "O", "O", "O", "S", "S", "S", "S", "Mo", "Mo", "Mo", "Mo", "S", "S", "S", "S", "S", "S", "Mo", "Mo", "S", "S", "S", "S", "S", "S", "Mo", "Mo", "Mo", "Mo", "Mo", "Mo", "Mo", "Mo", "S", "S", "S", "S", "S", "S", "Mo", "Mo", "S", "S"], "cartesian_positions_angstrom": [[-3.068, -11.173, -13.529], [-1.544, -4.844, -13.179], [-4.528, -4.677, -13.39], [-6.02, -10.699, -13.158], [-5.824, -6.388, -12.624], [-4.751, -0.217, -12.411], [-3.272, -6.363, -12.531], [-1.528, -8.136, -12.401], [-1.223, -0.232, -12.63], [-3.01, -1.976, -12.399], [-6.023, -2.184, -12.235], [-4.529, -8.333, -12.193], [-6.044, -5.986, -10.675], [-4.572, -12.062, -10.61], [-3.077, -5.964, -10.665], [-1.496, -12.121, -10.683], [-1.523, -8.862, -10.261], [-3.024, -2.738, -10.259], [-4.559, -8.923, -10.064], [-6.063, -2.796, -10.085], [-1.534, -3.766, -9.868], [-3.006, -9.898, -9.835], [-4.514, -3.749, -9.837], [-0.038, -9.88, -9.815], [-1.508, -5.666, -9.534], [-2.988, -11.778, -9.476], [-4.569, -5.646, -9.466], [-6.118, -11.758, -9.434], [-1.526, -7.551, -8.864], [-3.034, -1.424, -8.86], [-6.074, -1.431, -8.794], [-4.558, -7.566, -8.773], [-3.035, -5.504, -8.106], [-0.002, -5.491, -8.105], [-4.556, -11.62, -8.097], [-1.521, -11.635, -8.075], [-3.039, -7.39, -7.425], [-0.0, -7.397, -7.425], [-1.518, -1.286, -7.411], [-4.554, -1.274, -7.428], [-3.042, -9.301, -7.081], [0.002, -9.304, -7.076], [-1.518, -3.185, -7.092], [-4.558, -3.18, -7.086], [-3.039, -4.173, -6.804], [-1.522, -10.277, -6.786], [0.002, -4.17, -6.787], [-4.557, -10.293, -6.784], [-4.56, -7.026, -6.25], [-3.038, -0.924, -6.265], [-1.517, -7.047, -6.266], [0.003, -0.915, -6.256], [-4.557, -10.769, -5.017], [-3.037, -4.632, -5.025], [-1.52, -10.766, -5.021], [-0.001, -4.638, -5.018], [-4.557, -7.505, -4.484], [-3.038, -1.377, -4.484], [-1.519, -7.505, -4.484], [0.0, -1.377, -4.484], [-4.557, -2.371, -4.196], [-3.038, -8.498, -4.196], [-1.519, -2.371, -4.196], [0.0, -8.498, -4.196], [-4.557, -4.28, -3.866], [-3.038, -10.408, -3.866], [-1.519, -4.28, -3.866], [0.0, -10.408, -3.866], [-4.557, -6.171, -3.178], [-3.038, -0.043, -3.178], [-1.519, -6.171, -3.178], [0.0, -0.043, -3.178], [-4.557, -10.242, -2.462], [-3.038, -4.115, -2.462], [-1.519, -10.242, -2.462], [0.0, -4.115, -2.462], [-4.557, -12.133, -1.775], [-3.038, -6.005, -1.775], [-1.519, -12.133, -1.775], [0.0, -6.005, -1.775], [-4.557, -1.787, -1.445], [-3.038, -7.915, -1.445], [-1.519, -1.787, -1.445], [0.0, -7.915, -1.445], [-4.557, -8.908, -1.156], [-3.038, -2.78, -1.156], [-1.519, -8.908, -1.156], [0.0, -2.78, -1.156], [-4.557, -5.652, -0.616], [-3.038, -11.78, -0.616], [-1.519, -5.652, -0.616], [0.0, -11.78, -0.616], [-4.557, -9.376, 0.616], [-3.038, -3.248, 0.616], [-1.519, -9.376, 0.616], [0.0, -3.248, 0.616], [-4.557, -6.119, 1.156], [-3.038, -12.247, 1.156], [-1.519, -6.119, 1.156], [0.0, -12.247, 1.156], [-4.557, -0.985, 1.445], [-3.038, -7.113, 1.445], [-1.519, -0.985, 1.445], [0.0, -7.113, 1.445], [-4.557, -2.894, 1.775], [-3.038, -9.022, 1.775], [-1.519, -2.894, 1.775], [0.0, -9.022, 1.775], [-4.557, -4.785, 2.462], [-3.038, -10.913, 2.462], [-1.519, -4.785, 2.462], [0.0, -10.913, 2.462], [-4.557, -8.857, 3.178], [-3.038, -2.729, 3.178], [-1.519, -8.857, 3.178], [0.0, -2.729, 3.178], [-4.557, -10.747, 3.866], [-3.038, -4.619, 3.866], [-1.519, -10.747, 3.866], [0.0, -4.619, 3.866], [-4.557, -0.401, 4.196], [-3.038, -6.529, 4.196], [-1.519, -0.401, 4.196], [0.0, -6.529, 4.196], [-4.557, -7.522, 4.484], [-3.038, -1.394, 4.484], [-1.519, -7.522, 4.484], [0.0, -1.394, 4.484], [-4.559, -4.259, 5.018], [-3.037, -10.39, 5.019], [-1.518, -4.262, 5.021], [-0.002, -10.395, 5.026], [-4.557, -8.0, 6.251], [-3.043, -1.857, 6.256], [-1.523, -7.98, 6.267], [-0.002, -1.849, 6.265], [-4.56, -4.737, 6.782], [-3.042, -10.857, 6.787], [-1.518, -4.751, 6.786], [-0.002, -10.853, 6.804], [-4.559, -11.846, 7.086], [-3.041, -5.724, 7.078], [-1.523, -11.842, 7.093], [0.001, -5.728, 7.082], [-4.564, -1.495, 7.425], [-1.522, -1.485, 7.411], [-3.04, -7.63, 7.426], [-0.002, -7.639, 7.428], [-1.519, -3.393, 8.075], [-4.561, -3.408, 8.094], [-3.04, -9.536, 8.107], [-6.084, -9.524, 8.107], [-3.046, -1.343, 8.797], [-4.559, -7.463, 8.776], [-0.008, -1.349, 8.856], [-1.518, -7.477, 8.867], [-3.008, -3.273, 9.429], [-4.546, -9.383, 9.469], [-0.046, -3.253, 9.47], [-1.542, -9.362, 9.537], [-4.602, -11.282, 9.836], [-3.007, -5.15, 9.818], [-1.512, -11.263, 9.867], [-0.039, -5.132, 9.838], [-3.055, 0.02, 10.092], [-4.562, -6.108, 10.069], [-6.096, -0.033, 10.251], [-1.522, -6.167, 10.266], [-1.544, -2.908, 10.669], [-6.044, -9.069, 10.661], [-4.548, -2.959, 10.614], [-3.078, -9.041, 10.683], [-4.607, -6.693, 12.199], [-3.081, -0.592, 12.249], [-0.03, -0.797, 12.386], [-1.52, -6.896, 12.409], [-1.81, -2.552, 12.598], [-5.857, -8.673, 12.519], [-4.361, -2.546, 12.422], [-3.307, -8.633, 12.643], [-3.083, -4.338, 13.128], [-4.607, -10.353, 13.394], [-1.508, -10.17, 13.205], [0.032, -3.809, 13.595], [-2.928, -1.914, 15.105], [-3.356, -7.861, 15.052], [-0.837, -2.958, 15.728], [-1.402, -9.208, 15.496], [0.274, -0.868, 15.821], [-0.058, -7.193, 15.543], [-2.208, -4.826, 16.042], [-2.616, -11.129, 16.054], [-5.25, -4.206, 16.86], [-5.623, -10.223, 16.571], [-1.816, -0.88, 17.036], [-2.076, -6.991, 16.882], [-3.191, -3.083, 17.332], [-3.54, -9.188, 17.154], [0.314, -2.051, 17.968], [-0.029, -8.161, 17.792], [-1.144, -4.253, 18.253], [-1.415, -10.364, 18.075], [-3.676, -1.019, 18.546], [-4.046, -7.04, 18.28], [-0.614, -0.11, 19.053], [-1.002, -6.418, 19.089], [-3.156, -4.047, 19.598], [-3.504, -10.365, 19.3], [-1.815, -2.031, 19.63], [-2.375, -8.284, 19.406], [0.145, -3.379, 20.065], [-0.3, -9.351, 20.009]]}}], "notes_on_the_results": {"notes": ["at electron barriers under 0.31 eV the Fermi level is inside r²SCAN's own conduction band, whose electrons may hold the barrier up", "the search could add or remove atoms at the chemical potentials given, as if from a reservoir, and the interface energy includes what that gained; had the two crystals been their only source, with pure elements left over, the same cells would give 1.43 J/m², or less if those elements reacted in turn", "the valence edge is the highest level on the k-mesh, without spin–orbit coupling, so the gap and the hole barrier may be a little over this method's converged values"]}, "run_times": ["structure search with the learned potential PET-MAD, 3 runs (209 to 225 atoms): 896 to 960 s each on 16 vCPUs (AMD EPYC).", "r²SCAN relaxation (212 atoms): 354 s on 16 vCPUs (Intel Xeon).", "r²SCAN single point (212 atoms): 707 s on 16 vCPUs (Intel Xeon)."]}